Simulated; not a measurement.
{"formula": "Bi2O3", "space_group": "P-42_1c", "property": "point defect", "of": {"defect": "N on O's site", "site": ["O", "4d", 0, 0.5, 0.4018]}, "method": {"name": "HSE06 supercell at one k-point, with the atoms held where r²SCAN left them after a search in PBEsol, and corrected for its size", "program": "VASP 6.6.1, with our DFT code for the band gap and the permittivities, and pydefect 0.10.1 for the correction", "known_error": "Only two deep acceptors' levels were checked, which were 0.06 and 0.13 eV deeper than measured."}, "notes": ["Each charge's spin was chosen at a k-point that splits degenerate levels, and in PBEsol unless another came close there, so a higher one may be the true one. Only the nearest neighbours are listed, so longer bonds may be left out.", "In such a compound of Bi, HSE06's gap may be too wide as well as too narrow, and the levels' depths err with it.", "The remaining notes are on the crystal's structure and ground state.", "A real form can lie above another if it is made at high pressure or temperature. DFT can also misrank two forms, as r²SCAN puts rutile above anatase, and hcp Co above bcc.", "With spin–orbit coupling a gap in r²SCAN is usually too narrow, so it needn't be nearer the real one than the gap without."], "caution": "Some of these results are doubtful; see the notes after them.", "values": {"host_band_gap_eV": 2.68, "stable_charges": null, "transition_levels": [{"charges": "+3/+2", "above_valence_band_eV": 0.62, "below_conduction_band_eV": 2.06}, {"charges": "+2/-1", "above_valence_band_eV": null, "below_conduction_band_eV": null}]}, "structure": {"cell": {"a": 7.851, "c": 5.637}, "sites": [["Bi", "8e", 0.0271, 0.2586, 0.243], ["O", "4d", 0, 0.5, 0.4018], ["O", "8e", 0.1794, 0.2111, 0.5467]], "relaxed_in": "r²SCAN", "starting_structure": "a measured one from the Crystallography Open Database"}, "ground_state": {"method": "r²SCAN", "program": "our DFT code", "energy_above_hull_meV_per_atom": 8, "magnetic_order": "none"}, "notes_on_the_results": {"notes": ["Charges from +3 to −1 were calculated, in a supercell of 60 atoms whose images lie 9.7 Å apart. There, at one mean-value k-point, away from Γ, VASP relaxed 18 defect structures with PBEsol, and then, with r²SCAN, the best at each charge that the defect held. A relaxation stops, often at its first step in the second functional, once it is predicted to gain under 4 meV more in the first or 8 meV in the second, and that gain is counted. One that runs out of steps may have up to 50 meV left. The size correction (after Kumagai and Oba) uses a static permittivity of 19 to 42 by axis. Of two sites it is on the one that is lowest at a charge of −1, by 0.46 eV in PBEsol. Its other charges were started only there, and on another site its levels may differ.", "VASP then ran HSE06 on six of the defect's structures and on the perfect cell, with the atoms held. Those are the states that were stable in r²SCAN or might become so, and the hybrid hasn't tested any other charge. The valence-band top is the perfect cell's highest level, moved by r²SCAN's step from its k-point to the true top, and the gap of 2.7 eV is HSE06's by our DFT code. These values leave out spin–orbit coupling, which narrows the ground state's gap by 0.17 eV.", "The study in r²SCAN has these doubts. The closed shell at a charge of +1 came out unstable beside a stable open one, from whose structure it wasn't started. So a lower form or spin of it may have been missed, and its energy and levels aren't settled. That charge may be the lowest in mid-gap, so the energy there isn't settled. The hybrid ran only on its structures, so a level beside a charge of +1 isn't settled here either.", "As the Fermi level rises through the gap, the defect's charge seems to go from +3 to +2, then −1. (+3/+2) lies 0.62 eV above the valence-band top and 2.06 eV below the conduction-band bottom. (+2/−1) isn't settled, and came out 1.41 eV above the valence-band top and 1.27 eV below the conduction-band bottom. It takes more than one electron at once (negative U), and there the charge +1 lies 0.26 eV higher and 0 lies 0.44 eV higher.", "Counting from the valence-band top, the study from r²SCAN's energies, in the same gap, has (+3/+2) at 0.77 eV; (+2/−1) at 1.32 eV. Not all of that study's levels are settled.", "At a charge of −1, it has 4 Bi at 2.14 to 2.49 Å, where O had 2 Bi at 2.11 Å. At a charge of +2, with one unpaired electron and 85% of the atoms' spin on one N and one O, it has 1 O at 1.31 Å and 2 Bi at 2.19 to 2.29 Å, where O had 2 Bi at 2.11 Å, and lies 0.3 Å off the site, and one O atom has moved 1.7 Å towards the defect's site. At a charge of +3, with two unpaired electrons and 64% of the atoms' spin on one N and one O, it has 1 O at 1.29 Å and 1 Bi at 2.25 Å, where O had 2 Bi at 2.11 Å (of which 1 Bi is now 2.36 Å away), and lies 0.4 Å off the site, and one O atom has moved 1.4 Å towards the defect's site.", "At a charge of +3, HSE06 leaves a force of 1.7 eV/Å, net of any in the perfect cell, on an atom, so that state might gain up to some tenths of an eV by relaxing.", "In r²SCAN another spin lay about as low at a charge of +3. The hybrid wasn't run with that spin, so such a charge may be more stable than it seems here.", "The remaining notes are on the crystal's structure and ground state.", "The crystal lies 8 meV per atom above another structure of this formula, a measured one (COD 1526458) in space group P2_1/c.", "Without spin–orbit coupling, a wide gap in r²SCAN of an oxide of Bi is typically within about 10% of the measured edge of absorption."]}, "run_times": {"this_property": ["Our DFT code, r²SCAN single point (20 atoms, 24 k-points): 14 s on 4 vCPUs (AMD EPYC).", "Our DFT code, HSE06 single point (20 atoms, 36 k-points): 66 s on 16 vCPUs (AMD EPYC).", "Our DFT code, r²SCAN single point with band energies (20 atoms, 54 k-points, bands at 4 k-points): 16 s on 4 vCPUs (AMD EPYC).", "Our DFT code, r²SCAN DFPT Γ-point phonons, permittivity and Born charges with their ground state (20 atoms, 48 k-points, further k-points of its own for the field's response): 80 s on 16 vCPUs (AMD EPYC).", "pydefect, finite-size charge corrections, 30 runs: 2 to 4 s each on 4 vCPUs, summing to 70 s.", "Its runs, timed or not, include those on the perfect crystal, and the semilocal search for the defect's structures."]}}